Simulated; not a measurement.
{"material": "amorphous Ga₆₁Sn₂₉Hf₁₀ oxide", "family": "amorphous oxide semiconductors", "design": {"base": "Ga", "second": "Hf", "second_percent": 10, "third": "Sn", "third_percent": 29, "fourth": null, "fourth_percent": 0}, "nominal_atomic_percent": {"Ga": 22.63, "Hf": 3.71, "O": 62.89, "Sn": 10.76}, "method": "One cell of this glass, which learned potentials quenched from the melt and DFT then relaxed. One cell's values scatter about the glass's. Springs kept the hot anions from pairing. So fast a quench leaves more disorder than a real glass has, and the composition may really crystallise or unmix. VASP then calculated the cells in r²SCAN+rVV10 at one k-point, without spin. A learned potential proposes how the ions follow a strain or a field, and directions in which it slides are pinned. That can leave one cell's modulus a fifth too high. The moduli are Voigt's averages, an upper bound. Neighbours are counted within 1.32 times the cation's usual distance to its three nearest anions, and their means are over the cations. The mean bond length averages each kind of bond's median. The formation energy is from the elements' crystals and molecules, with no correction. The electrons' responses are plain r²SCAN's. The spectrum is of independent electrons on a finer mesh, with the empty bands raised by HSE06's shift. Tauc's line is fitted where α is 30,000 to 200,000 per cm, and no gap is given where it ends well below the cells' lowest transitions. The index is at 633 nm, from ε∞ in a finite field, with that spectrum's dispersion.", "check_against_measurements": {"summary": "Against measurements on dense films and bulk glasses of oxides and oxynitrides, this method's mean error, and its root-mean-square error in a change, were: density 1% low and 5% (45 cases); Young's modulus 18% low and 21% (29 cases); index 1% high and 3% (34 cases); dielectric constant κ 3% low and 37% (76 cases); Tauc gap 13% low and 23% (31 cases, and 1 with no value). Over amorphous materials of all sorts, they were 1% high and 2% for 50 bond lengths, and 1% high and 13% for 53 coordination numbers. No formation energy or thermal conductivity was compared.", "properties": {"density": {"bar": "met", "least_change_taken_as_resolved": "12%"}, "Young's modulus": {"bar": "missed, with an error in a change of 21% (23% among films), against a bar of 11% and 64% for predicting no change", "least_change_taken_as_resolved": "26%"}, "refractive index": {"bar": "missed, with an error in a change of 4.1% among films, against a bar of 3.5% and 19% for predicting no change", "least_change_taken_as_resolved": "7%"}, "dielectric constant κ": {"bar": "missed, with an error in a change of 37% (45% among films), against a bar of 15% and 90% for predicting no change", "least_change_taken_as_resolved": "57%"}, "mean bond length": {"bar": "missed, with an error in a change of 2.7% among films, against a bar of 2% and 22% for predicting no change", "least_change_taken_as_resolved": "4%"}, "mean coordination number": {"bar": "missed, with an error in a change of 13% (15% among films), against a bar of 10% and 69% for predicting no change", "least_change_taken_as_resolved": "17%"}}}, "atoms_in_the_cell": {"Ga": 22, "Hf": 4, "O": 63, "Sn": 11}, "density_g_per_cm3": 6.374, "youngs_modulus_gpa": 148.641, "mean_coordination": 5.378, "mean_bond_length_angstrom": 1.99, "formation_energy_ev_per_atom": -2.114, "static_dielectric_constant": 12.564, "refractive_index": 1.993, "bulk_modulus_gpa": 139.499, "shear_modulus_gpa": 56.201, "electronic_dielectric_constant": 3.836, "hse06_gap_between_levels_at_gamma_ev": 2.829, "failures": [], "structure_from_the_learned_potential": {"cubic_cell_side_angstrom": 10.609, "positions_angstrom": {"Ga": [[5.277, 5.849, 4.417], [4.05, 6.539, 6.843], [0.906, 4.991, 0.805], [9.958, 9.831, 3.648], [4.325, 9.119, 4.735], [5.62, 4.716, 9.23], [0.563, 1.877, 0.602], [4.13, 1.918, 4.276], [10.434, 0.402, 8.598], [0.407, 5.741, 8.158], [7.375, 6.322, 7.039], [1.755, 2.622, 8.753], [2.183, 10.272, 2.355], [10.342, 3.367, 6.759], [2.545, 4.897, 3.633], [7.046, 9.591, 7.468], [8.931, 3.518, 9.623], [1.724, 7.609, 2.634], [2.404, 8.751, 7.169], [8.261, 1.924, 2.168], [8.028, 3.935, 4.667], [6.051, 2.079, 9.968]], "Hf": [[8.577, 5.743, 1.713], [6.292, 7.464, 10.401], [10.067, 6.257, 4.626], [4.734, 0.748, 6.993]], "O": [[4.767, 6.066, 10.232], [5.03, 0.787, 9.207], [1.607, 1.35, 2.269], [0.621, 9.197, 2.342], [8.493, 7.25, 3.303], [0.262, 6.575, 6.495], [3.533, 5.344, 5.356], [1.379, 6.345, 3.913], [3.677, 0.331, 5.147], [4.493, 8.568, 10.184], [7.763, 2.107, 3.938], [5.43, 7.646, 3.927], [8.624, 2.868, 6.18], [8.431, 5.504, 5.779], [9.926, 9.804, 10.042], [3.293, 10.144, 7.889], [1.375, 3.376, 10.419], [9.076, 10.388, 7.269], [6.614, 6.012, 1.302], [3.289, 2.184, 7.813], [0.437, 1.864, 7.607], [4.926, 2.57, 5.818], [9.92, 7.31, 8.656], [4.403, 4.834, 7.847], [5.412, 9.415, 6.526], [6.47, 9.059, 1.462], [6.89, 1.022, 0.718], [9.59, 1.775, 9.964], [10.32, 0.908, 4.515], [2.593, 3.004, 4.509], [2.526, 6.478, 1.412], [7.938, 8.066, 6.802], [3.054, 8.925, 3.196], [2.918, 7.216, 8.141], [1.577, 0.869, 9.825], [1.234, 6.065, 9.83], [0.232, 3.971, 5.075], [10.357, 8.393, 4.864], [0.81, 9.485, 7.584], [6.471, 4.567, 3.88], [10.003, 2.421, 1.978], [9.205, 4.803, 3.371], [4.979, 2.115, 2.653], [10.58, 6.67, 1.508], [3.627, 0.1, 1.144], [7.544, 3.55, 1.512], [7.048, 9.23, 9.328], [8.241, 9.821, 4.625], [1.597, 4.225, 7.529], [6.806, 0.826, 6.93], [5.759, 6.36, 6.182], [5.042, 3.48, 0.081], [3.242, 7.991, 5.76], [8.441, 7.738, 0.461], [1.391, 4.106, 2.413], [1.848, 8.72, 10.397], [7.097, 3.346, 9.123], [6.877, 6.173, 8.826], [4.24, 5.09, 2.924], [9.581, 4.734, 0.263], [8.728, 10.539, 2.149], [5.726, 10.191, 3.737], [9.703, 4.402, 8.179]], "Sn": [[3.353, 3.703, 6.536], [8.146, 9.853, 0.333], [3.055, 7.055, 10.186], [5.422, 0.236, 1.922], [10.527, 7.87, 10.455], [8.374, 0.993, 5.593], [0.616, 2.59, 3.613], [9.908, 8.436, 6.878], [7.089, 8.629, 3.481], [3.302, 10.257, 9.832], [5.676, 4.123, 1.939]]}}, "structure_relaxed_by_dft": {"cubic_cell_side_angstrom": 10.592, "positions_angstrom": {"Ga": [[5.276, 5.836, 4.41], [4.05, 6.54, 6.83], [0.916, 4.991, 0.812], [9.94, 9.824, 3.649], [4.321, 9.105, 4.727], [5.603, 4.704, 9.208], [0.579, 1.869, 0.608], [4.117, 1.915, 4.255], [10.418, 0.399, 8.592], [0.414, 5.737, 8.143], [7.383, 6.291, 7.044], [1.764, 2.613, 8.744], [2.186, 10.259, 2.351], [10.329, 3.366, 6.756], [2.547, 4.893, 3.624], [7.033, 9.574, 7.459], [8.911, 3.514, 9.614], [1.717, 7.598, 2.626], [2.382, 8.736, 7.142], [8.233, 1.915, 2.153], [8.022, 3.925, 4.656], [6.043, 2.066, 9.934]], "Hf": [[8.563, 5.737, 1.709], [6.274, 7.455, 10.391], [10.057, 6.246, 4.618], [4.721, 0.756, 6.973]], "O": [[4.753, 6.052, 10.222], [5.018, 0.765, 9.184], [1.635, 1.369, 2.288], [0.621, 9.195, 2.343], [8.486, 7.234, 3.303], [0.277, 6.577, 6.481], [3.536, 5.341, 5.337], [1.382, 6.339, 3.913], [3.655, 0.328, 5.13], [4.484, 8.551, 10.158], [7.739, 2.092, 3.93], [5.43, 7.636, 3.924], [8.605, 2.866, 6.178], [8.433, 5.494, 5.763], [9.913, 9.792, 10.047], [3.277, 10.133, 7.86], [1.387, 3.373, 10.408], [9.045, 10.372, 7.266], [6.595, 6.01, 1.307], [3.3, 2.182, 7.801], [0.445, 1.854, 7.589], [4.916, 2.571, 5.804], [9.897, 7.307, 8.642], [4.377, 4.831, 7.831], [5.398, 9.394, 6.507], [6.449, 9.038, 1.457], [6.893, 1.02, 0.715], [9.57, 1.766, 9.946], [10.299, 0.917, 4.521], [2.581, 3.006, 4.51], [2.515, 6.45, 1.407], [7.92, 8.043, 6.789], [3.072, 8.902, 3.173], [2.903, 7.208, 8.131], [1.573, 0.857, 9.813], [1.234, 6.056, 9.813], [0.229, 3.985, 5.072], [10.345, 8.388, 4.858], [0.792, 9.472, 7.599], [6.466, 4.553, 3.86], [9.986, 2.382, 1.979], [9.203, 4.783, 3.355], [4.979, 2.117, 2.632], [10.558, 6.672, 1.524], [3.622, 0.108, 1.13], [7.538, 3.554, 1.487], [7.036, 9.209, 9.322], [8.223, 9.802, 4.64], [1.592, 4.215, 7.512], [6.781, 0.841, 6.931], [5.766, 6.342, 6.18], [5.026, 3.461, 0.074], [3.226, 7.968, 5.737], [8.426, 7.718, 0.465], [1.374, 4.098, 2.416], [1.847, 8.706, 10.39], [7.083, 3.339, 9.085], [6.867, 6.164, 8.829], [4.235, 5.093, 2.898], [9.577, 4.733, 0.264], [8.7, 10.493, 2.165], [5.725, 10.188, 3.729], [9.675, 4.409, 8.167]], "Sn": [[3.341, 3.702, 6.515], [8.132, 9.828, 0.339], [3.047, 7.038, 10.168], [5.412, 0.236, 1.911], [10.508, 7.858, 10.44], [8.347, 0.995, 5.595], [0.604, 2.596, 3.615], [9.883, 8.424, 6.865], [7.084, 8.621, 3.475], [3.292, 10.228, 9.807], [5.666, 4.121, 1.921]]}}, "run_times": ["melt and quench on the learned potential PET-MAD-S 1.6, 6 runs (97 to 102 atoms): 4,056 to 4,746 s each on 4 vCPUs (Intel Xeon).", "r²SCAN+rVV10 relaxation in VASP, 6 runs (97 to 102 atoms): 552 to 3,690 s each on 16 vCPUs (AMD EPYC, Intel Xeon).", "r²SCAN response to a field in VASP, 4 runs (97 to 102 atoms): 1,282 to 2,392 s each on 16 vCPUs (AMD EPYC, Intel Xeon).", "r²SCAN+rVV10 force constants in VASP, 4 runs (97 to 102 atoms): 1,988 to 2,602 s each on 16 vCPUs (AMD EPYC, Intel Xeon).", "r²SCAN+rVV10 elastic constants in VASP, 6 runs (97 to 102 atoms): 2,192 to 3,666 s each on 16 vCPUs (AMD EPYC, Intel Xeon).", "HSE06 levels in VASP, 4 runs (97 to 102 atoms): 239 to 456 s each on 16 vCPUs (AMD EPYC, Intel Xeon).", "r²SCAN optical spectrum in VASP, 4 runs (97 to 102 atoms): 1,163 to 1,907 s each on 16 vCPUs (AMD EPYC, Intel Xeon)."]}